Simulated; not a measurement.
{"material": "amorphous Ta₀.₅Y₀.₅O₁.₂₂N₀.₅₂ on GaN", "family": "amorphous insulators on GaN and silicon carbide", "design": {"channel": "GaN", "host": "Ta", "guest": "Y", "share": 0.5, "nitrogen": 0.3}, "what": "one periodic stack of amorphous Ta₀.₅Y₀.₅O₁.₂₂N₀.₅₂ and GaN(0001), with two interfaces", "formula": "Ga120Ta19Y19H18N142O52", "method": "Quenched from the melt with the learned potential PET-MAD, and partly relaxed in r²SCAN with the channel's inner planes held. The barriers use this stack's line-up, HSE06 edges for the channel, and dielectric-dependent PBE0 edges for the vibrating glass. The channel is two mirrored halves, whose backs are capped with hydrogen and face each other across a gap.", "check_against_measurements": {"summary": "Barriers for holes were compared with 18 photoemission values from three groups, mostly of simple oxides on GaN. A change of insulator within one group's values was 0.63 eV off, against 1.03 eV for predicting no change, but among the metal oxides alone it was hardly better than predicting no change. Barriers for electrons failed the same check (1.6 eV off, no better than no change), and oxynitrides, the interface's own dipole and the other properties are unchecked.", "properties": {"barrier for holes": {"bar": "missed, with an error in a change of 0.63 eV, where 0.5 was allowed and predicting no change gives 1.03", "least_change_taken_as_resolved": "0.65 eV"}}, "failed": {"barrier for electrons": "an error in a change of 1.63 eV, against a bar of 0.50 and 1.60 for predicting no change"}}, "known_limit": "Against 12 measured cases on GaN and SiC, ten of this method's conduction edges were within about 0.8 eV, as often high as low. MgO's was about 3 eV too low, and that of an oxide of Al and Ti 1.5 eV too high. So a change in the barrier for electrons between insulators was no better than predicting none.", "caveats": ["By our own rule, a cell is partly crystallised if its cations' strongest Bragg peak is over half a perfect crystal's. Glassy ones have 0.15 to 0.4 of it, and some lie between.", "The hybrid's gaps of these glasses can miss those of real films by about 2 eV either way. Silica's is 9.9 eV against a measured 8.9 (Afanas'ev and Stesmans, 2000), and MgO's barriers on GaN are 2.3 eV for holes and 0.1 for electrons, against a measured 1.2 and 2.8 (Supardan and colleagues, 2019)."], "against_photoemission": "This very pair wasn't compared. In the check's Ta₂O₅ on GaN, the insulator's conduction edge over the channel's valence edge is 0.78 eV above one group's measured value, and the barrier for holes is 0.44 eV above one group's measured value. Nitrogen moves the valence edge, and this design may miss by another amount.", "quench_ps": 14.1, "partly_crystallised": false, "strongest_bragg_peak_of_the_cations": 0.322, "barriers_ev": {"electrons": 0.891, "holes": 0.114}, "r2scan_gap_at_one_k_point_ev": 1.897, "largest_force_left_ev_angstrom": 0.269, "structure_from_learned_potential": {"lattice_angstrom": [[9.567, 5.524, 0.0], [-9.567, 5.524, 0.0], [0.0, 0.0, 45.179]], "sites_fractional": [["Ga", 0.0072, 0.5019, 0.6218], ["Ga", 0.1706, 0.838, 0.6213], ["Ga", 0.0003, 0.004, 0.6202], ["Ga", 0.1697, 0.336, 0.6207], ["Ga", 0.337, 0.6701, 0.6206], ["Ga", 0.3376, 0.1722, 0.6189], ["Ga", 0.5006, 0.5005, 0.6211], ["Ga", 0.6692, 0.8371, 0.6212], ["Ga", 0.5051, 0.0041, 0.6225], ["Ga", 0.667, 0.3322, 0.6219], ["Ga", 0.8355, 0.6697, 0.6135], ["Ga", 0.835, 0.1688, 0.6232], ["N", 0.169, 0.6691, 0.6067], ["N", 0.3389, 0.004, 0.6072], ["N", 0.1678, 0.1681, 0.6062], ["N", 0.336, 0.5029, 0.6061], ["N", 0.5031, 0.8375, 0.6067], ["N", 0.5072, 0.3383, 0.606], ["N", 0.6675, 0.6687, 0.6068], ["N", 0.8346, 0.0038, 0.6065], ["N", 0.6704, 0.17, 0.6076], ["N", 0.8359, 0.5006, 0.6087], ["N", 0.0018, 0.8375, 0.6063], ["N", 0.0001, 0.3334, 0.607], ["Ga", 0.1671, 0.6667, 0.5637], ["Ga", 0.3348, 0.0004, 0.5638], ["Ga", 0.1668, 0.1674, 0.5632], ["Ga", 0.3332, 0.5003, 0.5634], ["Ga", 0.5001, 0.8342, 0.5637], ["Ga", 0.5012, 0.3341, 0.5632], ["Ga", 0.6647, 0.6669, 0.5628], ["Ga", 0.8333, 0.001, 0.5637], ["Ga", 0.6671, 0.1663, 0.5641], ["Ga", 0.8337, 0.4979, 0.5632], ["Ga", 0.0023, 0.8358, 0.5626], ["Ga", 0.9996, 0.3324, 0.5639], ["N", 0.0, 0.5, 0.5494], ["N", 0.1667, 0.8333, 0.5494], ["N", 0.0, 0.0, 0.5494], ["N", 0.1667, 0.3333, 0.5494], ["N", 0.3333, 0.6667, 0.5494], ["N", 0.3333, 0.1667, 0.5494], ["N", 0.5, 0.5, 0.5494], ["N", 0.6667, 0.8333, 0.5494], ["N", 0.5, 0.0, 0.5494], ["N", 0.6667, 0.3333, 0.5494], ["N", 0.8333, 0.6667, 0.5494], ["N", 0.8333, 0.1667, 0.5494], ["Ga", 0.0, 0.5, 0.5061], ["Ga", 0.1667, 0.8333, 0.5061], ["Ga", 0.0, 0.0, 0.5061], ["Ga", 0.1667, 0.3333, 0.5061], ["Ga", 0.3333, 0.6667, 0.5061], ["Ga", 0.3333, 0.1667, 0.5061], ["Ga", 0.5, 0.5, 0.5061], ["Ga", 0.6667, 0.8333, 0.5061], ["Ga", 0.5, 0.0, 0.5061], ["Ga", 0.6667, 0.3333, 0.5061], ["Ga", 0.8333, 0.6667, 0.5061], ["Ga", 0.8333, 0.1667, 0.5061], ["N", 0.1667, 0.6667, 0.4919], ["N", 0.3333, 1.0, 0.4919], ["N", 0.1667, 0.1667, 0.4919], ["N", 0.3333, 0.5, 0.4919], ["N", 0.5, 0.8333, 0.4919], ["N", 0.5, 0.3333, 0.4919], ["N", 0.6667, 0.6667, 0.4919], ["N", 0.8333, 1.0, 0.4919], ["N", 0.6667, 0.1667, 0.4919], ["N", 0.8333, 0.5, 0.4919], ["N", 0.0, 0.8333, 0.4919], ["N", 1.0, 0.3333, 0.4919], ["Ga", 0.1667, 0.6667, 0.4486], ["Ga", 0.3333, 1.0, 0.4486], ["Ga", 0.1667, 0.1667, 0.4486], ["Ga", 0.3333, 0.5, 0.4486], ["Ga", 0.5, 0.8333, 0.4486], ["Ga", 0.5, 0.3333, 0.4486], ["Ga", 0.6667, 0.6667, 0.4486], ["Ga", 0.8333, 1.0, 0.4486], ["Ga", 0.6667, 0.1667, 0.4486], ["Ga", 0.8333, 0.5, 0.4486], ["Ga", 0.0, 0.8333, 0.4486], ["Ga", 1.0, 0.3333, 0.4486], ["N", 0.0, 0.5, 0.4344], ["N", 0.1667, 0.8333, 0.4344], ["N", 0.0, 0.0, 0.4344], ["N", 0.1667, 0.3333, 0.4344], ["N", 0.3333, 0.6667, 0.4344], ["N", 0.3333, 0.1667, 0.4344], ["N", 0.5, 0.5, 0.4344], ["N", 0.6667, 0.8333, 0.4344], ["N", 0.5, 0.0, 0.4344], ["N", 0.6667, 0.3333, 0.4344], ["N", 0.8333, 0.6667, 0.4344], ["N", 0.8333, 0.1667, 0.4344], ["Ga", 0.0, 0.5, 0.3911], ["Ga", 0.1667, 0.8333, 0.3911], ["Ga", 0.0, 0.0, 0.3911], ["Ga", 0.1667, 0.3333, 0.3911], ["Ga", 0.3333, 0.6667, 0.3911], ["Ga", 0.3333, 0.1667, 0.3911], ["Ga", 0.5, 0.5, 0.3911], ["Ga", 0.6667, 0.8333, 0.3911], ["Ga", 0.5, 0.0, 0.3911], ["Ga", 0.6667, 0.3333, 0.3911], ["Ga", 0.8333, 0.6667, 0.3911], ["Ga", 0.8333, 0.1667, 0.3911], ["N", 0.1667, 0.6667, 0.3769], ["N", 0.3333, 1.0, 0.3769], ["N", 0.1667, 0.1667, 0.3769], ["N", 0.3333, 0.5, 0.3769], ["N", 0.5, 0.8333, 0.3769], ["N", 0.5, 0.3333, 0.3769], ["N", 0.6667, 0.6667, 0.3769], ["N", 0.8333, 1.0, 0.3769], ["N", 0.6667, 0.1667, 0.3769], ["N", 0.8333, 0.5, 0.3769], ["N", 0.0, 0.8333, 0.3769], ["N", 1.0, 0.3333, 0.3769], ["H", 0.3333, 1.0, 0.3543], ["H", 0.1667, 0.1667, 0.3543], ["H", 0.3333, 0.5, 0.3543], ["H", 0.5, 0.8333, 0.3543], ["H", 0.6667, 0.6667, 0.3543], ["H", 0.6667, 0.1667, 0.3543], ["H", 0.8333, 0.5, 0.3543], ["H", 0.0, 0.8333, 0.3543], ["H", 1.0, 0.3333, 0.3543], ["Ga", 0.9977, 0.4957, 0.0001], ["Ga", 0.1603, 0.83, 0.003], ["Ga", 0.9867, 0.9947, 0.9995], ["Ga", 0.1621, 0.326, 0.9978], ["Ga", 0.3279, 0.6627, 0.9963], ["Ga", 0.3319, 0.1652, 0.9976], ["Ga", 0.4918, 0.4957, 0.9969], ["Ga", 0.6622, 0.8286, 0.0036], ["Ga", 0.499, 0.9997, 0.0035], ["Ga", 0.6587, 0.3285, 0.0044], ["Ga", 0.8267, 0.6619, 0.9961], ["Ga", 0.8278, 0.1647, 0.0006], ["N", 0.1638, 0.6633, 0.0139], ["N", 0.3291, 0.9997, 0.0149], ["N", 0.1612, 0.1583, 0.0126], ["N", 0.3267, 0.4971, 0.0125], ["N", 0.4933, 0.8281, 0.0145], ["N", 0.4913, 0.3314, 0.0139], ["N", 0.662, 0.6578, 0.0132], ["N", 0.8279, 0.998, 0.0158], ["N", 0.6638, 0.165, 0.0162], ["N", 0.8298, 0.4997, 0.0137], ["N", 0.9899, 0.8277, 0.0128], ["N", 0.998, 0.329, 0.0142], ["Ga", 0.1673, 0.6656, 0.0573], ["Ga", 0.3329, 0.0012, 0.0579], ["Ga", 0.1663, 0.1657, 0.0565], ["Ga", 0.3325, 0.4999, 0.0561], ["Ga", 0.4982, 0.8317, 0.0577], ["Ga", 0.4974, 0.3334, 0.0574], ["Ga", 0.6663, 0.664, 0.0569], ["Ga", 0.8335, 0.0005, 0.0582], ["Ga", 0.6673, 0.1664, 0.0588], ["Ga", 0.8341, 0.5016, 0.0572], ["Ga", 0.9974, 0.8322, 0.0571], ["Ga", 0.0007, 0.3329, 0.0572], ["N", 0.0, 0.5, 0.0717], ["N", 0.1667, 0.8333, 0.0717], ["N", 0.0, 0.0, 0.0717], ["N", 0.1667, 0.3333, 0.0717], ["N", 0.3333, 0.6667, 0.0717], ["N", 0.3333, 0.1667, 0.0717], ["N", 0.5, 0.5, 0.0717], ["N", 0.6667, 0.8333, 0.0717], ["N", 0.5, 0.0, 0.0717], ["N", 0.6667, 0.3333, 0.0717], ["N", 0.8333, 0.6667, 0.0717], ["N", 0.8333, 0.1667, 0.0717], ["Ga", 0.0, 0.5, 0.115], ["Ga", 0.1667, 0.8333, 0.115], ["Ga", 0.0, 0.0, 0.115], ["Ga", 0.1667, 0.3333, 0.115], ["Ga", 0.3333, 0.6667, 0.115], ["Ga", 0.3333, 0.1667, 0.115], ["Ga", 0.5, 0.5, 0.115], ["Ga", 0.6667, 0.8333, 0.115], ["Ga", 0.5, 0.0, 0.115], ["Ga", 0.6667, 0.3333, 0.115], ["Ga", 0.8333, 0.6667, 0.115], ["Ga", 0.8333, 0.1667, 0.115], ["N", 0.1667, 0.6667, 0.1291], ["N", 0.3333, 1.0, 0.1291], ["N", 0.1667, 0.1667, 0.1291], ["N", 0.3333, 0.5, 0.1291], ["N", 0.5, 0.8333, 0.1291], ["N", 0.5, 0.3333, 0.1291], ["N", 0.6667, 0.6667, 0.1291], ["N", 0.8333, 1.0, 0.1291], ["N", 0.6667, 0.1667, 0.1291], ["N", 0.8333, 0.5, 0.1291], ["N", 0.0, 0.8333, 0.1291], ["N", 1.0, 0.3333, 0.1291], ["Ga", 0.1667, 0.6667, 0.1725], ["Ga", 0.3333, 1.0, 0.1725], ["Ga", 0.1667, 0.1667, 0.1725], ["Ga", 0.3333, 0.5, 0.1725], ["Ga", 0.5, 0.8333, 0.1725], ["Ga", 0.5, 0.3333, 0.1725], ["Ga", 0.6667, 0.6667, 0.1725], ["Ga", 0.8333, 1.0, 0.1725], ["Ga", 0.6667, 0.1667, 0.1725], ["Ga", 0.8333, 0.5, 0.1725], ["Ga", 0.0, 0.8333, 0.1725], ["Ga", 1.0, 0.3333, 0.1725], ["N", 0.0, 0.5, 0.1866], ["N", 0.1667, 0.8333, 0.1866], ["N", 0.0, 0.0, 0.1866], ["N", 0.1667, 0.3333, 0.1866], ["N", 0.3333, 0.6667, 0.1866], ["N", 0.3333, 0.1667, 0.1866], ["N", 0.5, 0.5, 0.1866], ["N", 0.6667, 0.8333, 0.1866], ["N", 0.5, 0.0, 0.1866], ["N", 0.6667, 0.3333, 0.1866], ["N", 0.8333, 0.6667, 0.1866], ["N", 0.8333, 0.1667, 0.1866], ["Ga", 0.0, 0.5, 0.2299], ["Ga", 0.1667, 0.8333, 0.2299], ["Ga", 0.0, 0.0, 0.2299], ["Ga", 0.1667, 0.3333, 0.2299], ["Ga", 0.3333, 0.6667, 0.2299], ["Ga", 0.3333, 0.1667, 0.2299], ["Ga", 0.5, 0.5, 0.2299], ["Ga", 0.6667, 0.8333, 0.2299], ["Ga", 0.5, 0.0, 0.2299], ["Ga", 0.6667, 0.3333, 0.2299], ["Ga", 0.8333, 0.6667, 0.2299], ["Ga", 0.8333, 0.1667, 0.2299], ["N", 0.1667, 0.6667, 0.2441], ["N", 0.3333, 1.0, 0.2441], ["N", 0.1667, 0.1667, 0.2441], ["N", 0.3333, 0.5, 0.2441], ["N", 0.5, 0.8333, 0.2441], ["N", 0.5, 0.3333, 0.2441], ["N", 0.6667, 0.6667, 0.2441], ["N", 0.8333, 1.0, 0.2441], ["N", 0.6667, 0.1667, 0.2441], ["N", 0.8333, 0.5, 0.2441], ["N", 0.0, 0.8333, 0.2441], ["N", 1.0, 0.3333, 0.2441], ["H", 0.3333, 1.0, 0.2667], ["H", 0.1667, 0.1667, 0.2667], ["H", 0.3333, 0.5, 0.2667], ["H", 0.5, 0.8333, 0.2667], ["H", 0.6667, 0.6667, 0.2667], ["H", 0.6667, 0.1667, 0.2667], ["H", 0.8333, 0.5, 0.2667], ["H", 0.0, 0.8333, 0.2667], ["H", 1.0, 0.3333, 0.2667], ["O", 0.6002, 0.3215, 0.7783], ["N", 0.4322, 0.7702, 0.7832], ["O", 0.7829, 0.5718, 0.8839], ["O", 0.0204, 0.4974, 0.6626], ["O", 0.0378, 0.8263, 0.9031], ["N", 0.9716, 0.4704, 0.9587], ["Y", 0.1688, 0.6971, 0.6896], ["Ta", 0.7831, 0.9871, 0.9386], ["N", 0.3908, 0.8666, 0.7156], ["O", 0.3951, 0.017, 0.7699], ["O", 0.3933, 0.0224, 0.8342], ["N", 0.8217, 0.6357, 0.9505], ["Ta", 0.7948, 0.3413, 0.865], ["O", 0.2102, 0.3278, 0.7662], ["N", 0.3434, 0.9469, 0.9072], ["N", 0.8373, 0.1706, 0.6662], ["O", 0.9507, 0.9723, 0.9574], ["Ta", 0.8502, 0.7143, 0.9113], ["O", 0.6678, 0.6972, 0.8388], ["Y", 0.1402, 0.0054, 0.9363], ["O", 0.1974, 0.0889, 0.7372], ["O", 0.6192, 0.0854, 0.8036], ["O", 0.8986, 0.0865, 0.9045], ["Ta", 0.5135, 0.2055, 0.8124], ["Y", 0.2133, 0.9468, 0.8676], ["Ta", 0.0262, 0.3538, 0.6897], ["O", 0.484, 0.0095, 0.9623], ["Y", 0.591, 0.9831, 0.7585], ["N", 0.3576, 0.6824, 0.6628], ["N", 0.3347, 0.688, 0.9535], ["Ta", 0.8238, 0.1487, 0.8122], ["O", 0.1709, 0.8449, 0.9614], ["O", 0.8184, 0.9806, 0.8314], ["O", 0.1531, 0.2972, 0.9573], ["N", 0.4759, 0.7821, 0.8418], ["O", 0.0558, 0.556, 0.7688], ["O", 0.6011, 0.4419, 0.7214], ["O", 0.6567, 0.1882, 0.7369], ["O", 0.4929, 0.6731, 0.7111], ["Y", 0.514, 0.6842, 0.9322], ["Y", 0.2622, 0.5325, 0.8632], ["Ta", 0.9726, 0.8156, 0.7415], ["O", 0.8727, 0.8824, 0.7185], ["O", 0.4884, 0.325, 0.9007], ["Y", 0.6717, 0.9147, 0.8694], ["O", 0.1945, 0.4909, 0.8098], ["Ta", 0.6793, 0.17, 0.6958], ["O", 0.1548, 0.3959, 0.8993], ["O", 0.1584, 0.8378, 0.6605], ["O", 0.7428, 0.7973, 0.9031], ["N", 0.175, 0.3535, 0.6625], ["Ta", 0.5082, 0.3381, 0.6861], ["Y", 0.6374, 0.6464, 0.7403], ["N", 0.1936, 0.7318, 0.8285], ["Y", 0.1793, 0.1413, 0.6901], ["Ta", 0.2465, 0.3335, 0.811], ["O", 0.8574, 0.3458, 0.7088], ["Ta", 0.3825, 0.8496, 0.8176], ["O", 0.4633, 0.5377, 0.7713], ["O", 0.4219, 0.5037, 0.8283], ["O", 0.8125, 0.0734, 0.7722], ["N", 0.8091, 0.1399, 0.9594], ["N", 0.3537, 0.2387, 0.8051], ["Y", 0.2555, 0.5548, 0.7609], ["O", 0.3384, 0.1696, 0.9553], ["Ta", 0.8083, 0.4493, 0.943], ["O", 0.3436, 0.3548, 0.709], ["Y", 0.0307, 0.1215, 0.8648], ["N", 0.4946, 0.4894, 0.6626], ["Y", 0.0242, 0.1223, 0.7601], ["O", 0.2139, 0.3132, 0.8521], ["N", 0.4339, 0.1562, 0.7086], ["O", 0.4723, 0.4969, 0.9562], ["O", 0.5358, 0.0101, 0.664], ["O", 0.0356, 0.1956, 0.8096], ["Ta", 0.0346, 0.5603, 0.8117], ["N", 0.6848, 0.8561, 0.6626], ["O", 0.8781, 0.3387, 0.7996], ["O", 0.6957, 0.7687, 0.7821], ["O", 0.9932, 0.0144, 0.6613], ["N", 0.6298, 0.3253, 0.843], ["Y", 0.404, 0.3012, 0.7544], ["N", 0.1796, 0.4977, 0.7114], ["Ta", 0.344, 0.5055, 0.6837], ["Y", 0.5147, 0.1747, 0.9254], ["O", 0.8372, 0.629, 0.7462], ["O", 0.1897, 0.1162, 0.895], ["O", 0.4379, 0.5536, 0.8917], ["O", 0.9054, 0.6191, 0.8089], ["O", 0.6074, 0.9218, 0.9156], ["Y", 0.5623, 0.4806, 0.8651], ["N", 0.782, 0.1695, 0.8551], ["O", 0.0086, 0.1796, 0.7109], ["O", 0.0407, 0.9453, 0.846], ["O", 0.6502, 0.3108, 0.665], ["N", 0.1268, 0.8251, 0.7228], ["Y", 0.875, 0.8079, 0.8173], ["O", 0.0011, 0.915, 0.7767], ["N", 0.7832, 0.3369, 0.9079], ["O", 0.9822, 0.4709, 0.8521], ["N", 0.6821, 0.9971, 0.7107], ["Ta", 0.5329, 0.6829, 0.8076], ["Y", 0.9951, 0.3106, 0.9312], ["Ta", 0.3329, 0.857, 0.9436], ["O", 0.3485, 0.2023, 0.6587], ["Ta", 0.8309, 0.999, 0.6851], ["O", 0.6474, 0.3157, 0.9629], ["Y", 0.8065, 0.4061, 0.7563], ["Ta", 0.3204, 0.9864, 0.7316], ["O", 0.6735, 0.8209, 0.9632], ["Y", 0.3197, 0.3469, 0.9222], ["Ta", 0.5085, 0.8368, 0.6873]]}, "structure_after_r2scan": {"lattice_angstrom": [[9.567, 5.524, 0.0], [-9.567, 5.524, 0.0], [0.0, 0.0, 45.179]], "sites_fractional": [["Ga", 0.0108, 0.501, 0.6224], ["Ga", 0.173, 0.8371, 0.6222], ["Ga", 0.0045, 0.0034, 0.6203], ["Ga", 0.1739, 0.3363, 0.6213], ["Ga", 0.3414, 0.6703, 0.6213], ["Ga", 0.3413, 0.1717, 0.6193], ["Ga", 0.505, 0.4992, 0.6222], ["Ga", 0.6728, 0.8366, 0.6211], ["Ga", 0.5094, 0.004, 0.6227], ["Ga", 0.669, 0.3306, 0.6226], ["Ga", 0.8381, 0.6691, 0.6143], ["Ga", 0.8409, 0.1684, 0.6233], ["N", 0.1725, 0.6691, 0.6072], ["N", 0.3419, 0.0029, 0.6076], ["N", 0.1716, 0.1683, 0.6064], ["N", 0.3408, 0.5031, 0.6065], ["N", 0.5067, 0.838, 0.6068], ["N", 0.5106, 0.3377, 0.6061], ["N", 0.67, 0.6676, 0.6068], ["N", 0.8387, 0.0035, 0.6064], ["N", 0.6747, 0.1702, 0.6078], ["N", 0.8386, 0.4996, 0.6092], ["N", 0.0048, 0.8364, 0.6065], ["N", 0.0048, 0.3339, 0.6071], ["Ga", 0.1678, 0.6669, 0.5641], ["Ga", 0.3351, 0.0002, 0.5641], ["Ga", 0.1672, 0.1675, 0.5635], ["Ga", 0.3339, 0.5004, 0.5638], ["Ga", 0.5004, 0.8342, 0.5639], ["Ga", 0.5017, 0.3344, 0.5634], ["Ga", 0.6649, 0.6667, 0.5631], ["Ga", 0.8339, 0.0011, 0.5637], ["Ga", 0.6677, 0.1665, 0.5643], ["Ga", 0.8338, 0.4976, 0.5636], ["Ga", 0.0024, 0.8357, 0.5629], ["Ga", 0.0004, 0.3326, 0.5641], ["N", 0.0, 0.5, 0.5494], ["N", 0.1667, 0.8333, 0.5494], ["N", 0.0, 0.0, 0.5494], ["N", 0.1667, 0.3333, 0.5494], ["N", 0.3333, 0.6667, 0.5494], ["N", 0.3333, 0.1667, 0.5494], ["N", 0.5, 0.5, 0.5494], ["N", 0.6667, 0.8333, 0.5494], ["N", 0.5, 0.0, 0.5494], ["N", 0.6667, 0.3333, 0.5494], ["N", 0.8333, 0.6667, 0.5494], ["N", 0.8333, 0.1667, 0.5494], ["Ga", 0.0, 0.5, 0.5061], ["Ga", 0.1667, 0.8333, 0.5061], ["Ga", 0.0, 0.0, 0.5061], ["Ga", 0.1667, 0.3333, 0.5061], ["Ga", 0.3333, 0.6667, 0.5061], ["Ga", 0.3333, 0.1667, 0.5061], ["Ga", 0.5, 0.5, 0.5061], ["Ga", 0.6667, 0.8333, 0.5061], ["Ga", 0.5, 0.0, 0.5061], ["Ga", 0.6667, 0.3333, 0.5061], ["Ga", 0.8333, 0.6667, 0.5061], ["Ga", 0.8333, 0.1667, 0.5061], ["N", 0.1667, 0.6667, 0.4919], ["N", 0.3333, 1.0, 0.4919], ["N", 0.1667, 0.1667, 0.4919], ["N", 0.3333, 0.5, 0.4919], ["N", 0.5, 0.8333, 0.4919], ["N", 0.5, 0.3333, 0.4919], ["N", 0.6667, 0.6667, 0.4919], ["N", 0.8333, 1.0, 0.4919], ["N", 0.6667, 0.1667, 0.4919], ["N", 0.8333, 0.5, 0.4919], ["N", 0.0, 0.8333, 0.4919], ["N", 1.0, 0.3333, 0.4919], ["Ga", 0.1667, 0.6667, 0.4486], ["Ga", 0.3333, 1.0, 0.4486], ["Ga", 0.1667, 0.1667, 0.4486], ["Ga", 0.3333, 0.5, 0.4486], ["Ga", 0.5, 0.8333, 0.4486], ["Ga", 0.5, 0.3333, 0.4486], ["Ga", 0.6667, 0.6667, 0.4486], ["Ga", 0.8333, 1.0, 0.4486], ["Ga", 0.6667, 0.1667, 0.4486], ["Ga", 0.8333, 0.5, 0.4486], ["Ga", 0.0, 0.8333, 0.4486], ["Ga", 1.0, 0.3333, 0.4486], ["N", 0.0, 0.5, 0.4344], ["N", 0.1667, 0.8333, 0.4344], ["N", 0.0, 0.0, 0.4344], ["N", 0.1667, 0.3333, 0.4344], ["N", 0.3333, 0.6667, 0.4344], ["N", 0.3333, 0.1667, 0.4344], ["N", 0.5, 0.5, 0.4344], ["N", 0.6667, 0.8333, 0.4344], ["N", 0.5, 0.0, 0.4344], ["N", 0.6667, 0.3333, 0.4344], ["N", 0.8333, 0.6667, 0.4344], ["N", 0.8333, 0.1667, 0.4344], ["Ga", 0.0, 0.5, 0.3911], ["Ga", 0.1667, 0.8333, 0.3911], ["Ga", 0.0, 0.0, 0.3911], ["Ga", 0.1667, 0.3333, 0.3911], ["Ga", 0.3333, 0.6667, 0.3911], ["Ga", 0.3333, 0.1667, 0.3911], ["Ga", 0.5, 0.5, 0.3911], ["Ga", 0.6667, 0.8333, 0.3911], ["Ga", 0.5, 0.0, 0.3911], ["Ga", 0.6667, 0.3333, 0.3911], ["Ga", 0.8333, 0.6667, 0.3911], ["Ga", 0.8333, 0.1667, 0.3911], ["N", 0.1667, 0.6667, 0.3769], ["N", 0.3333, 1.0, 0.3769], ["N", 0.1667, 0.1667, 0.3769], ["N", 0.3333, 0.5, 0.3769], ["N", 0.5, 0.8333, 0.3769], ["N", 0.5, 0.3333, 0.3769], ["N", 0.6667, 0.6667, 0.3769], ["N", 0.8333, 1.0, 0.3769], ["N", 0.6667, 0.1667, 0.3769], ["N", 0.8333, 0.5, 0.3769], ["N", 0.0, 0.8333, 0.3769], ["N", 1.0, 0.3333, 0.3769], ["H", 0.3333, 1.0, 0.3543], ["H", 0.1667, 0.1667, 0.3543], ["H", 0.3333, 0.5, 0.3543], ["H", 0.5, 0.8333, 0.3543], ["H", 0.6667, 0.6667, 0.3543], ["H", 0.6667, 0.1667, 0.3543], ["H", 0.8333, 0.5, 0.3543], ["H", 0.0, 0.8333, 0.3543], ["H", 1.0, 0.3333, 0.3543], ["Ga", 0.9951, 0.4989, 0.9982], ["Ga", 0.1582, 0.8349, 0.0031], ["Ga", 0.9806, 0.9881, 0.0004], ["Ga", 0.1626, 0.3236, 0.9977], ["Ga", 0.325, 0.6664, 0.9969], ["Ga", 0.333, 0.1662, 0.9975], ["Ga", 0.493, 0.4999, 0.9978], ["Ga", 0.6598, 0.8323, 0.0027], ["Ga", 0.4976, 0.0003, 0.003], ["Ga", 0.6611, 0.3307, 0.0011], ["Ga", 0.8262, 0.6611, 0.9982], ["Ga", 0.8292, 0.1685, 0.0006], ["N", 0.1602, 0.6662, 0.0136], ["N", 0.33, 0.0015, 0.0152], ["N", 0.1584, 0.1549, 0.0127], ["N", 0.3252, 0.498, 0.0124], ["N", 0.4915, 0.8297, 0.0149], ["N", 0.495, 0.3344, 0.0132], ["N", 0.6613, 0.6637, 0.0135], ["N", 0.8258, 0.9999, 0.0157], ["N", 0.6629, 0.167, 0.0153], ["N", 0.8285, 0.4974, 0.0142], ["N", 0.9881, 0.8275, 0.0147], ["N", 0.0006, 0.334, 0.0133], ["Ga", 0.1662, 0.6657, 0.0569], ["Ga", 0.3331, 0.0013, 0.0578], ["Ga", 0.166, 0.1652, 0.0564], ["Ga", 0.332, 0.5, 0.0561], ["Ga", 0.4981, 0.8321, 0.0577], ["Ga", 0.4989, 0.3337, 0.0568], ["Ga", 0.6661, 0.6653, 0.0569], ["Ga", 0.8329, 0.0005, 0.0581], ["Ga", 0.6668, 0.1671, 0.0581], ["Ga", 0.8334, 0.5002, 0.0571], ["Ga", 0.9976, 0.8323, 0.0577], ["Ga", 0.0011, 0.3341, 0.0566], ["N", 0.0, 0.5, 0.0717], ["N", 0.1667, 0.8333, 0.0717], ["N", 0.0, 0.0, 0.0717], ["N", 0.1667, 0.3333, 0.0717], ["N", 0.3333, 0.6667, 0.0717], ["N", 0.3333, 0.1667, 0.0717], ["N", 0.5, 0.5, 0.0717], ["N", 0.6667, 0.8333, 0.0717], ["N", 0.5, 0.0, 0.0717], ["N", 0.6667, 0.3333, 0.0717], ["N", 0.8333, 0.6667, 0.0717], ["N", 0.8333, 0.1667, 0.0717], ["Ga", 0.0, 0.5, 0.115], ["Ga", 0.1667, 0.8333, 0.115], ["Ga", 0.0, 0.0, 0.115], ["Ga", 0.1667, 0.3333, 0.115], ["Ga", 0.3333, 0.6667, 0.115], ["Ga", 0.3333, 0.1667, 0.115], ["Ga", 0.5, 0.5, 0.115], ["Ga", 0.6667, 0.8333, 0.115], ["Ga", 0.5, 0.0, 0.115], ["Ga", 0.6667, 0.3333, 0.115], ["Ga", 0.8333, 0.6667, 0.115], ["Ga", 0.8333, 0.1667, 0.115], ["N", 0.1667, 0.6667, 0.1291], ["N", 0.3333, 1.0, 0.1291], ["N", 0.1667, 0.1667, 0.1291], ["N", 0.3333, 0.5, 0.1291], ["N", 0.5, 0.8333, 0.1291], ["N", 0.5, 0.3333, 0.1291], ["N", 0.6667, 0.6667, 0.1291], ["N", 0.8333, 1.0, 0.1291], ["N", 0.6667, 0.1667, 0.1291], ["N", 0.8333, 0.5, 0.1291], ["N", 0.0, 0.8333, 0.1291], ["N", 1.0, 0.3333, 0.1291], ["Ga", 0.1667, 0.6667, 0.1725], ["Ga", 0.3333, 1.0, 0.1725], ["Ga", 0.1667, 0.1667, 0.1725], ["Ga", 0.3333, 0.5, 0.1725], ["Ga", 0.5, 0.8333, 0.1725], ["Ga", 0.5, 0.3333, 0.1725], ["Ga", 0.6667, 0.6667, 0.1725], ["Ga", 0.8333, 1.0, 0.1725], ["Ga", 0.6667, 0.1667, 0.1725], ["Ga", 0.8333, 0.5, 0.1725], ["Ga", 0.0, 0.8333, 0.1725], ["Ga", 1.0, 0.3333, 0.1725], ["N", 0.0, 0.5, 0.1866], ["N", 0.1667, 0.8333, 0.1866], ["N", 0.0, 0.0, 0.1866], ["N", 0.1667, 0.3333, 0.1866], ["N", 0.3333, 0.6667, 0.1866], ["N", 0.3333, 0.1667, 0.1866], ["N", 0.5, 0.5, 0.1866], ["N", 0.6667, 0.8333, 0.1866], ["N", 0.5, 0.0, 0.1866], ["N", 0.6667, 0.3333, 0.1866], ["N", 0.8333, 0.6667, 0.1866], ["N", 0.8333, 0.1667, 0.1866], ["Ga", 0.0, 0.5, 0.2299], ["Ga", 0.1667, 0.8333, 0.2299], ["Ga", 0.0, 0.0, 0.2299], ["Ga", 0.1667, 0.3333, 0.2299], ["Ga", 0.3333, 0.6667, 0.2299], ["Ga", 0.3333, 0.1667, 0.2299], ["Ga", 0.5, 0.5, 0.2299], ["Ga", 0.6667, 0.8333, 0.2299], ["Ga", 0.5, 0.0, 0.2299], ["Ga", 0.6667, 0.3333, 0.2299], ["Ga", 0.8333, 0.6667, 0.2299], ["Ga", 0.8333, 0.1667, 0.2299], ["N", 0.1667, 0.6667, 0.2441], ["N", 0.3333, 1.0, 0.2441], ["N", 0.1667, 0.1667, 0.2441], ["N", 0.3333, 0.5, 0.2441], ["N", 0.5, 0.8333, 0.2441], ["N", 0.5, 0.3333, 0.2441], ["N", 0.6667, 0.6667, 0.2441], ["N", 0.8333, 1.0, 0.2441], ["N", 0.6667, 0.1667, 0.2441], ["N", 0.8333, 0.5, 0.2441], ["N", 0.0, 0.8333, 0.2441], ["N", 1.0, 0.3333, 0.2441], ["H", 0.3333, 1.0, 0.2667], ["H", 0.1667, 0.1667, 0.2667], ["H", 0.3333, 0.5, 0.2667], ["H", 0.5, 0.8333, 0.2667], ["H", 0.6667, 0.6667, 0.2667], ["H", 0.6667, 0.1667, 0.2667], ["H", 0.8333, 0.5, 0.2667], ["H", 0.0, 0.8333, 0.2667], ["H", 1.0, 0.3333, 0.2667], ["O", 0.6188, 0.3134, 0.7795], ["N", 0.4544, 0.7719, 0.7832], ["O", 0.7999, 0.5887, 0.8981], ["O", 0.029, 0.4952, 0.6628], ["O", 0.0407, 0.858, 0.9083], ["N", 0.9711, 0.4875, 0.9563], ["Y", 0.178, 0.6946, 0.6897], ["Ta", 0.7852, 0.0058, 0.9376], ["N", 0.4028, 0.8779, 0.7144], ["O", 0.3964, 0.0127, 0.769], ["O", 0.4063, 0.0227, 0.8357], ["N", 0.8201, 0.6423, 0.9561], ["Ta", 0.8286, 0.3368, 0.8623], ["O", 0.2259, 0.3137, 0.7669], ["N", 0.3541, 0.9364, 0.9065], ["N", 0.8534, 0.1692, 0.666], ["O", 0.9252, 0.9439, 0.9588], ["Ta", 0.858, 0.75, 0.921], ["O", 0.6804, 0.6995, 0.842], ["Y", 0.1322, 0.0482, 0.9382], ["O", 0.1477, 0.0322, 0.7324], ["O", 0.6256, 0.0755, 0.805], ["O", 0.947, 0.1014, 0.911], ["Ta", 0.5329, 0.206, 0.8153], ["Y", 0.2291, 0.969, 0.8711], ["Ta", 0.0374, 0.352, 0.6905], ["O", 0.4813, 0.0111, 0.9619], ["Y", 0.5971, 0.9926, 0.7572], ["N", 0.3676, 0.6845, 0.6634], ["N", 0.3294, 0.7006, 0.9549], ["Ta", 0.8356, 0.1414, 0.8119], ["O", 0.1636, 0.8718, 0.9623], ["O", 0.8161, 0.9672, 0.8284], ["O", 0.1555, 0.2827, 0.9574], ["N", 0.4773, 0.7716, 0.8427], ["O", 0.0493, 0.5253, 0.7697], ["O", 0.6169, 0.4389, 0.7229], ["O", 0.6532, 0.1888, 0.7316], ["O", 0.501, 0.6774, 0.7121], ["Y", 0.502, 0.6857, 0.9326], ["Y", 0.2796, 0.533, 0.8631], ["Ta", 0.9882, 0.8204, 0.7412], ["O", 0.8626, 0.8616, 0.7172], ["O", 0.5191, 0.3231, 0.9029], ["Y", 0.6773, 0.9046, 0.8675], ["O", 0.2191, 0.4908, 0.8089], ["Ta", 0.7002, 0.1689, 0.6923], ["O", 0.1905, 0.4198, 0.9026], ["O", 0.1602, 0.8352, 0.6615], ["O", 0.7313, 0.8085, 0.9073], ["N", 0.1872, 0.3525, 0.663], ["Ta", 0.5114, 0.3342, 0.6881], ["Y", 0.6525, 0.65, 0.7406], ["N", 0.2073, 0.7319, 0.8228], ["Y", 0.19, 0.1479, 0.6901], ["Ta", 0.2595, 0.3307, 0.8116], ["O", 0.8724, 0.3463, 0.7089], ["Ta", 0.3986, 0.8519, 0.8171], ["O", 0.4743, 0.5335, 0.772], ["O", 0.4385, 0.498, 0.8298], ["O", 0.8221, 0.0851, 0.7699], ["N", 0.8217, 0.1587, 0.9596], ["N", 0.3767, 0.2428, 0.8079], ["Y", 0.2689, 0.5541, 0.7616], ["O", 0.3413, 0.1775, 0.9564], ["Ta", 0.8133, 0.4665, 0.9372], ["O", 0.3586, 0.367, 0.7108], ["Y", 0.0346, 0.1232, 0.8659], ["N", 0.506, 0.4885, 0.6639], ["Y", 0.0293, 0.1174, 0.7602], ["O", 0.2134, 0.312, 0.852], ["N", 0.4046, 0.1603, 0.7122], ["O", 0.4765, 0.5115, 0.9573], ["O", 0.5497, 0.0153, 0.6638], ["O", 0.0419, 0.1897, 0.8089], ["Ta", 0.044, 0.5554, 0.8121], ["N", 0.6921, 0.8515, 0.6623], ["O", 0.8827, 0.334, 0.8073], ["O", 0.7085, 0.7523, 0.7843], ["O", 0.0037, 0.0128, 0.6615], ["N", 0.6538, 0.3242, 0.8453], ["Y", 0.4306, 0.3072, 0.757], ["N", 0.1913, 0.4968, 0.7118], ["Ta", 0.353, 0.5063, 0.6841], ["Y", 0.5598, 0.1577, 0.9215], ["O", 0.8471, 0.6331, 0.7481], ["O", 0.2139, 0.1359, 0.8947], ["O", 0.4626, 0.5529, 0.8926], ["O", 0.9127, 0.611, 0.8129], ["O", 0.6451, 0.994, 0.9101], ["Y", 0.5943, 0.4863, 0.8686], ["N", 0.8205, 0.1633, 0.8569], ["O", 0.0165, 0.1797, 0.7114], ["O", 0.0456, 0.9456, 0.8487], ["O", 0.6528, 0.3044, 0.6661], ["N", 0.1344, 0.7908, 0.7291], ["Y", 0.8873, 0.8032, 0.8189], ["O", 0.0034, 0.9076, 0.7776], ["N", 0.8104, 0.3415, 0.9045], ["O", 0.0224, 0.4793, 0.8538], ["N", 0.6948, 0.9957, 0.7103], ["Ta", 0.5441, 0.6767, 0.8087], ["Y", 0.0158, 0.3315, 0.9313], ["Ta", 0.3167, 0.8629, 0.9446], ["O", 0.3595, 0.2021, 0.6588], ["Ta", 0.8385, 0.9851, 0.6854], ["O", 0.6634, 0.3261, 0.9593], ["Y", 0.813, 0.411, 0.7537], ["Ta", 0.3137, 0.9766, 0.7319], ["O", 0.6535, 0.8451, 0.9621], ["Y", 0.3495, 0.3507, 0.9226], ["Ta", 0.518, 0.8366, 0.6886]]}, "definitions": "The barrier for holes is the channel's valence edge less the insulator's, and that for electrons is the insulator's conduction edge less the channel's. By our own rule, the glass's valence edge passes over one filled level for every 20 anions, which in oxides usually puts it 0.2 to 0.7 eV under the highest, and with nitrogen can put it further. Its conduction edge passes over up to as many empty levels that are spread over fewer than ten atoms.", "run_times": ["r²SCAN and HSE06 on the channel's crystal (4 atoms): 11 s on 16 vCPUs (Intel Xeon).", "melt, quench and vibrations of the glass with PET-MAD, 6 runs (104 atoms): 2,292 to 4,140 s each on 4 vCPUs (AMD EPYC).", "r²SCAN relaxation of the glass in the DFT code, 6 runs (104 atoms): 187 to 1,964 s each on 16 vCPUs (AMD EPYC, Intel Xeon).", "levels of the glass in the DFT code, once with HSE06 and twice with dielectric-dependent PBE0, 6 runs (104 atoms): 296 to 959 s each on 16 vCPUs (AMD EPYC, Intel Xeon).", "melt and quench of the insulator on the channel with PET-MAD, 10 runs (280 atoms): 1,404 to 2,167 s each on 16 vCPUs (AMD EPYC).", "r²SCAN relaxation of the stack in the DFT code, 10 runs (370 atoms): 346 to 1,649 s each on 16 vCPUs (AMD EPYC, Intel Xeon)."]}